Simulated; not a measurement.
{"formula": "RhPdCuSn", "space_group": "F-43m", "property": "band gap", "method": {"name": "HSE06, without phonons or spin–orbit coupling", "program": "dft", "known_error": "In our tests HSE06 closed several narrow gaps, of up to 0.3 eV, and an optical one of 0.75 eV. A zero can also be false where the real crystal has a lower symmetry."}, "structure": {"cell": {"a": 6.208}, "sites": [["Rh", "4a", 0, 0, 0], ["Pd", "4b", 0.5, 0.5, 0.5], ["Cu", "4c", 0.25, 0.25, 0.25], ["Sn", "4d", 0.75, 0.75, 0.75]], "relaxed_in": "r²SCAN", "starting_structure": "a calculated one from the Alexandria database"}, "values": {"band_gap_eV": 0.0, "band_gap_with_spin_orbit_eV": null}, "ground_state": {"method": "r²SCAN", "program": "dft", "energy_above_hull_meV_per_atom": 22, "band_gap_eV": 0.0, "band_gap_with_spin_orbit_eV": 0.0, "magnetic_order": "none"}, "notes_on_the_results": {"notes": ["HSE06 with spin–orbit coupling wasn't run, since so plain a metal would have no gap with it either."]}, "run_times": {"this_property": ["HSE06 single point with band energies (4 atoms, 6×6×6 k-mesh, bands at 2 k-points): 13 s on 16 vCPUs (AMD EPYC)."]}}